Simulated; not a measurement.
{"formula": "Y2FeRh2Ir2B4", "space_group": "Fmmm", "property": "Mössbauer parameters", "of": {"nucleus": "57Fe"}, "method": {"name": "r²SCAN", "program": "dft", "known_error": "In our tests its isomer shifts missed 37 measured ones by 0.07 mm/s on average, and its splittings were typically a quarter off, but far more in FeSi, FeP and FeSe and where d orbitals are nearly degenerate."}, "notes": ["The parameters are for atoms at rest. Velocities are for the γ ray of 14.41 keV. The splitting has the sign of eQVzz, for the excited level's tabulated quadrupole moment Q of +160 mb (Stone, IAEA, INDC(NDS)-0833, 2021).", "The isomer shift is against α-iron, at room temperature, from the density at the nucleus by a straight line that is fitted to the measured shifts of 37 sites.", "Spin–orbit coupling is left out, which can move the gradients at and beside Ir. In our tests it moved some heavy elements' by next to nothing, and Bi's in Bi₂Se₃ by over half.", "The remaining notes are on the crystal's structure and ground state.", "r²SCAN puts the magnetic metals Cr, Fe and Co too low in energy beside many of their compounds, so one that has been made can seem unstable, most of all where that element is among its competing phases."], "structure": {"cell": {"a": 5.431, "b": 9.349, "c": 11.288}, "sites": [["Y", "8i", 0, 0, 0.3614], ["Fe", "4a", 0, 0, 0], ["Rh", "8f", 0.25, 0.25, 0.25], ["Ir", "8e", 0.25, 0.25, 0], ["B", "16m", 0, 0.1488, 0.1289]], "relaxed_in": "r²SCAN", "starting_structure": "a calculated one from the Open Quantum Materials Database"}, "values": {"sites": {"Fe": {"isomer_shift_mm_per_s": 0.02, "quadrupole_splitting_mm_per_s": -0.45, "Vzz_1e21_V_per_m2": -2.52, "asymmetry": 0.69, "Vzz_axis": "along c"}}}, "ground_state": {"method": "r²SCAN", "program": "dft", "energy_above_hull_meV_per_atom": 63, "magnetic_order": "none"}, "notes_on_the_results": {"notes": ["By Löwdin's projections, Fe's d orbitals hold 6.94 electrons, and dxy + dx²−y² − (dxz + dyz)/2 − dz² is −0.01, with z along the axis of Vzz. These counts move charge from anions to cations, so they compare only between sites with like neighbours, and to about 0.03 electron. A positive imbalance makes Vzz more positive, but uneven p orbitals, which aren't counted, often outweigh it."]}, "run_times": {"this_property": ["r²SCAN single point with electric field gradients, 2 runs (11 atoms): 9 s (9×9×9 k-mesh) and 15 s (1,372 k-points) on 16 vCPUs (AMD EPYC).", "r²SCAN single point (11 atoms, 9×9×9 k-mesh): 8 s on 16 vCPUs (AMD EPYC).", "Together these used 8.5 vCPU-minutes."]}}